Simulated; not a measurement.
{"formula": "Cs2Pb2Te3", "space_group": "C2/c", "property": "electric field gradients and quadrupole couplings", "method": {"name": "r²SCAN+rVV10", "program": "dft", "known_error": "In our tests on 74 crystals, 83 quadrupole couplings of various elements lay typically 10% from the measured ones, and within 25% four times in five, though small ones can be far off."}, "notes": ["The gradients are for atoms at rest. Vzz is the tensor's principal value of largest size. A coupling is the size of eQVzz/h, for the isotope's tabulated quadrupole moment Q (Stone, IAEA, INDC(NDS)-0833, 2021). A site's number counts its element's sites in the structure's order.", "Spin–orbit coupling is left out, which can move the gradients at and beside Pb and Te. In our tests it moved some heavy elements' by next to nothing, and Bi's in Bi₂Se₃ by over half.", "We haven't compared a gradient at Pb with measurement, so the known error doesn't cover it.", "The remaining notes are on the crystal's structure and ground state.", "The ground state's two gaps alone don't show whether spin–orbit coupling has inverted the bands.", "Without spin–orbit coupling, the gap in r²SCAN+rVV10 of a compound of Pb, Bi or Po can be far wider than the real one, as it is in PbTe and Bi₂Te₃.", "With spin–orbit coupling a gap in r²SCAN+rVV10 is usually too narrow, unless the bands are inverted, so it needn't be nearer the real one than the gap without."], "structure": {"cell": {"a": 14.426, "b": 10.288, "c": 8.373, "beta": 106.09}, "sites": [["Cs", "8f", 0.0907, 0.2019, 0.0437], ["Pb", "8f", 0.173, 0.4248, 0.5562], ["Te", "4e", 0, 0.4919, 0.25], ["Te", "8f", 0.1786, 0.1415, 0.6556]], "relaxed_in": "r²SCAN+rVV10", "starting_structure": "a calculated one from the Open Quantum Materials Database"}, "values": {"sites": {"Cs": {"Vzz_1e21_V_per_m2": 4.47, "asymmetry": 0.48, "Vzz_axis": "at 62° to its shortest bond (to Te)", "isotope": "133Cs", "quadrupole_coupling_size_MHz": 0.371, "highest_NQR_line_MHz": 0.078}, "Pb": {"Vzz_1e21_V_per_m2": -13.7, "asymmetry": 0.16}, "Te1": {"Vzz_1e21_V_per_m2": 26.0, "asymmetry": 0.24}, "Te2": {"Vzz_1e21_V_per_m2": 21.4, "asymmetry": 0.7}}}, "ground_state": {"method": "r²SCAN+rVV10", "program": "dft", "energy_above_hull_meV_per_atom": 4, "magnetic_order": "none"}, "run_times": {"this_property": ["r²SCAN+rVV10 single point with electric field gradients (14 atoms, 75 k-points): 15 s on 16 vCPUs (Intel Xeon)."]}}